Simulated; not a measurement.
{"formula": "Hf3Ti2Bi4", "space_group": "C2/m", "property": "plasma frequency and Fermi velocity", "method": {"name": "r²SCAN", "program": "The DFT code and BoltzTraP2 26.3.1", "known_error": "In our tests on 28 metals, its plasma frequencies missed the measured ones by 13% in the median and were mostly too high, most of all in the magnets Fe and FeSn, at 1.7 and 2.6 times the measured."}, "notes": ["BoltzTraP2 interpolated the bands from 2754 irreducible k-points. The sums over the Fermi surface are at 300 K, without spin–orbit coupling. The plasma frequency is Drude's, unscreened. All electrons are taken to have one mean free path λ, which isn't calculated. Correlations that make electrons heavier are left out.", "These are the figures of the magnetic order that is given, and can change much with that order.", "The remaining notes are on the crystal's structure and ground state.", "r²SCAN can give a metal moments that are too large, or that the real one lacks, and can choose the wrong order."], "structure": {"cell": {"a": 14.459, "b": 3.907, "c": 9.501, "beta": 128.79}, "sites": [["Hf", "2a", 0, 0, 0], ["Hf", "4i", 0.3545, 0, 0.3242], ["Ti", "4i", 0.3029, 0, 0.6335], ["Bi", "4i", 0.0396, 0, 0.3573], ["Bi", "4i", 0.3309, 0, 0.9619]], "relaxed_in": "r²SCAN", "starting_structure": "a calculated one from the Alexandria database"}, "values": {"plasma_frequency_eV": 1.85, "rms_fermi_velocity_1e5_m_per_s": 2.2, "resistivity_times_mean_free_path_1e-16_ohm_m2": 34.5, "lowest_plasma_frequency_eV": 1.38, "highest_plasma_frequency_eV": 2.11, "resistivity_times_mean_free_path_along_best_axis_1e-16_ohm_m2": 27.5, "resistivity_times_mean_free_path_along_worst_axis_1e-16_ohm_m2": 59.4}, "ground_state": {"method": "r²SCAN", "program": "dft", "energy_above_hull_meV_per_atom": 86, "magnetic_order": "antiferromagnetic"}, "notes_on_the_results": {"notes": ["The plasma frequency is 2.11 eV along b, 1.97 at 2° from the normal to the bc plane and 1.38 at 2° from c, with a root mean square of 1.85. On their own k-mesh, these sums have 0.63 states per eV and atom at the Fermi level.", "The resistivity times λ is 27.5 × 10⁻¹⁶ Ω m² along b, 29.6 at 3° from the normal to the bc plane and 59.4 at 3° from c, with a harmonic mean of 34.5."]}, "run_times": {"this_property": ["r²SCAN single point with band energies, 14 runs (18 atoms, 216 k-points, spin-polarised): from 2.4 min (bands at 137 k-points) to 6.5 min (bands at 320 k-points) on 16 vCPUs (Intel Xeon), summing to 64 min.", "BoltzTraP2, band interpolation and Boltzmann transport, 5 runs (18 atoms, 20 bands): from 3 s (366 irreducible k-points) to 40 s (2,754 irreducible k-points) on 4 vCPUs (AMD EPYC), summing to 60 s.", "Together these used 17 vCPU-hours."]}}